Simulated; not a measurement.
{"formula": "C19H17BrO2", "space_group": "P-1", "property": "Bader charges", "method": {"name": "r²SCAN+rVV10, with Bader's analysis of the density", "program": "our DFT code", "known_error": "In our tests on over 100 crystals, our DFT code's and VASP's mean charges of an element differed by 0.01 e in the median, and by about 0.3 e at most, in perchlorates, where our DFT code's match a calculation with all the electrons."}, "notes": ["Sites are numbered by element in the order of the structure's list, and are given only where an element's atoms differ by 0.05 e or more.", "A Bader charge is not an oxidation state: in a salt it's usually smaller, and in an alloy it also counts how the atoms share the space.", "Our own script averages the atoms' charges, and gives any maximum of the density on a bond between two like atoms of a non-metal or metalloid to those atoms.", "The remaining notes are on the crystal's structure and ground state.", "In a crystal of molecules, the gap in r²SCAN+rVV10 was typically 35 to 45% narrower than by G₀W₀ in our tests."], "values": {"mean_charges_e": {"C": 0.08, "H": 0.05, "O": -1.19, "Br": -0.07}, "charges_of_unlike_sites_e": {"C1": 0.05, "C2": -0.05, "C3": 0.44, "C4": -0.04, "C5": 0.04, "C6": -0.01, "C7": -0.04, "C8": -0.02, "C9": -0.04, "C10": -0.08, "C11": 1.62, "C12": 0.02, "C13": -0.01, "C14": -0.05, "C15": -0.09, "C16": -0.05, "C17": -0.12, "C18": -0.01, "C19": 0.02, "H1": 0.05, "H2": 0.04, "H3": 0.01, "H4": 0.01, "H5": 0.08, "H6": 0.08, "H7": 0.0, "H8": 0.09, "H9": 0.02, "H10": 0.08, "H11": 0.06, "H12": 0.02, "H13": 0.07, "H14": 0.06, "H15": 0.04, "H16": 0.09, "H17": 0.07, "O1": -1.15, "O2": -1.23}, "mean_basin_volumes_Å3": {"C": 10.1, "H": 6.6, "O": 16.2, "Br": 34.4}}, "structure": {"cell": {"a": 8.348, "b": 8.914, "c": 10.522, "alpha": 88.07, "beta": 82.18, "gamma": 79.03}, "sites": [["C", "2i", 0.0102, 0.0064, 0.2071], ["C", "2i", 0.0515, 0.1728, 0.6296], ["C", "2i", 0.0831, 0.8544, 0.2672], ["C", "2i", 0.0855, 0.3076, 0.5724], ["C", "2i", 0.0918, 0.9048, 0.6756], ["C", "2i", 0.1357, 0.0882, 0.1313], ["C", "2i", 0.1509, 0.0324, 0.5945], ["C", "2i", 0.2078, 0.5127, 0.9868], ["C", "2i", 0.2214, 0.3001, 0.4779], ["C", "2i", 0.2267, 0.7781, 0.7063], ["C", "2i", 0.2441, 0.6166, 0.199], ["C", "2i", 0.2516, 0.4001, 0.8941], ["C", "2i", 0.2851, 0.4997, 0.0974], ["C", "2i", 0.2841, 0.0241, 0.4992], ["C", "2i", 0.2814, 0.6538, 0.635], ["C", "2i", 0.3185, 0.1595, 0.4412], ["C", "2i", 0.3746, 0.2759, 0.9129], ["C", "2i", 0.4078, 0.3733, 0.1141], ["C", "2i", 0.4541, 0.2609, 0.0216], ["H", "2i", 0.01, 0.4173, 0.6013], ["H", "2i", 0.0079, 0.8566, 0.6237], ["H", "2i", 0.0773, 0.0188, 0.8547], ["H", "2i", 0.0765, 0.1941, 0.0884], ["H", "2i", 0.1134, 0.6111, 0.9732], ["H", "2i", 0.1945, 0.8635, 0.3083], ["H", "2i", 0.2085, 0.0172, 0.0534], ["H", "2i", 0.192, 0.4088, 0.8082], ["H", "2i", 0.2202, 0.1171, 0.1931], ["H", "2i", 0.2531, 0.4038, 0.4331], ["H", "2i", 0.2263, 0.6371, 0.5501], ["H", "2i", 0.2848, 0.7954, 0.7901], ["H", "2i", 0.3623, 0.9148, 0.4731], ["H", "2i", 0.3838, 0.5661, 0.6565], ["H", "2i", 0.4247, 0.1563, 0.3687], ["H", "2i", 0.4666, 0.3653, 0.2003], ["H", "2i", 0.4513, 0.8379, 0.9659], ["O", "2i", 0.1286, 0.7361, 0.1713], ["O", "2i", 0.3072, 0.6062, 0.2971], ["Br", "2i", 0.4335, 0.1215, 0.787]], "relaxed_in": "r²SCAN+rVV10", "starting_structure": "a measured one from the Crystallography Open Database"}, "ground_state": {"method": "r²SCAN+rVV10", "program": "our DFT code", "energy_above_hull_meV_per_atom": 188, "magnetic_order": "none"}, "notes_on_the_results": {"notes": ["The basins leave out 3% of the cell, where the density is under 0.001 electrons per bohr³.", "The remaining notes are on the crystal's structure and ground state.", "Its volume ends 7% smaller than in the measured structure from which it began. The calculation leaves out thermal and zero-point expansion."]}, "run_times": {"this_property": ["Our DFT code, r²SCAN+rVV10 single point with Bader charges (78 atoms, 60 k-points): 80 s on 16 vCPUs (Intel Xeon)."]}}